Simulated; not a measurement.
{"film": "amorphous In–Ga–Zn oxide (In:Ga:Zn = 2:1:1)", "defect": "an oxygen vacancy", "method": "Plane-wave PAW DFT in VASP 6.6.1, with the potentials In_d, Ga_d_GW, Zn, O and H, at 450 eV, in a periodic amorphous cell of about 72 metal atoms, made self-consistent at the one k-point (¼, ¼, ¼). Each run begins with a rough one in PBEsol, which in a charged cell gives a BRMIX warning, as it starts from neutral atoms. Every run is a single point at a structure that r²SCAN relaxed in our DFT code, in a cell that a learned potential had quenched. A defect's structure is a minimum from a search about one site. It needn't be the lowest there, nor its charge the stable one. The cell has one defect for about 100 O, and a uniform background cancels any charge. Its O are matched to the perfect film's by the least movement, which also names any vacant site, and a distance from the defect is from the nearest of that site and its H. r²SCAN and LAK are meta-GGAs, and HSE06 is a screened hybrid. A shift is a core electron's binding energy, as XPS sees it, less its element's mean in the perfect cell. An initial-state shift has no hole, and is that of the depth of r²SCAN's 1s level, for the metals too. A shift with the hole comes from the cost in total energy of taking an electron from one atom's O 1s, In 3d, Ga 2p or Zn 2p shell and out of the cell, while the valence electrons relax, without spin, and the atoms and the other core electrons are held. That cost less the 1s level's depth is set against its mean over eight O, or two atoms of that metal, drawn at random from the perfect cell, and the difference is added to the initial-state shift. A defect's cell is aligned with the perfect one on the levels of the half of the atoms that lie furthest from the defect. The atoms described are any hydroxyl's O, the nearest metal to any H on metal and, where electrons are trapped, the nearby metal or pair of metals whose spheres gain most s electrons in r²SCAN. Beside an H, those must also match the metals that hold the electrons in our DFT code. If that leaves no O or no metal, the most changed one is added, which is that within 4 Å whose 1s level the defect moves most, up or down. In, Ga and Zn count as bonded to O within 2.65, 2.35 and 2.5 Å, and to H within 2.45, 2.2 and 2.25, and H to O within 1.3.", "film's_making": "The film is modelled by 8 cubic, periodic and stoichiometric cells of 171 atoms, with no surface and no hydrogen of their own. A learned potential cooled each from a melt, at 10 K/ps from 1,900 to 700 K, at no pressure. r²SCAN relaxed the cells to zero pressure, though a cube keeps a shear stress of about 1 GPa, and aged them: it put a vacancy (neutral, and +2) or a proton at each O, or a hydride beside each metal atom, relaxed, undid that and relaxed again, and kept any form that was over 0.04 eV lower with no O–O or metal–metal bond. A wider search can still find lower ones. A sputtered or ALD film isn't made so, and its structure may differ.", "known_errors": "An initial-state shift can have the wrong sign beside a defect: in our first 450 or so defects, r²SCAN's hole added 0.4 to 1.0 eV at a hydroxyl, and took 0.3 to 1.0 eV from a metal with trapped electrons, 0.2 ± 0.1 from a hydride's metal and 0.1 ± 0.2 from an O beside a vacancy. Beside a charged defect that was alone, with no free carriers, the shifts would be roughly 0.2 eV higher for each positive charge and lower for each negative one, which can be 100% of them, and that isn't added. The few drawn atoms leave the zero of the shifts with a hole unsure by about 0.04 eV, or 8% of a shift of 0.5 eV. In five defects' cells, a cutoff of 600 eV or four k-points moved r²SCAN's shifts by at most 0.01 eV, or 2% of their mean size. Between gases, such shifts were within about 5% of those of PySCF with all electrons, though each metal had only two or three gases. No larger cell was tried, and no second code has repeated a film.", "lab_check": "Against hydroxyls' measured O 1s shifts in eight crystalline hydroxides and oxyhydroxides, r²SCAN's were 14% (0.16 eV) off on average, mostly too small, which passes our bar of 25%. LAK's and HSE06's were 12% off. In amorphous InGaZnO₄, ZnGa₂O₄ and ZnAl₂O₄, seven separations of O 1s from a metal's line, less the same in that metal's own oxide, were 92% (0.23 eV) off in r²SCAN, which misses that bar, though the sources themselves scatter by 0.1 to 0.3 eV. The shifts of metal–metal bonds in GaSe and InSe had the right sign and were 33% too small, but are too few for a test. No shift at a vacancy or a hydride was checked.", "series": "XPS shifts: oxygen vacancies in amorphous In–Ga–Zn oxide (In:Ga:Zn = 2:1:1)", "cell": {"name": "cell 4, site 151", "atoms_with_no_defect": "In36 Ga18 Zn18 O99", "side_Å": 13.0, "film's_density_g/cm³": 6.1}, "charge": "+2", "metals_about_the_vacant_site_in_the_perfect_film": "Ga2Zn", "atoms_within_4_Å_of_the_defect_or_described_below,_by_their_numbers_in_this_cell,_xyz_in_Å": "the vacant site: 0.00 0.00 0.00; Zn 58: -1.45 0.42 -1.32; O 161: -0.66 -1.39 -1.47; O 160: 2.20 -0.31 -0.17; Ga 47: 1.74 1.18 0.79; Ga 39: 1.23 -1.57 -1.20; Ga 40: -0.52 -1.69 1.77; O 145: 0.60 -2.48 0.48; O 73: -1.05 -0.07 2.47; O 112: -1.10 2.33 -0.90; O 139: 0.47 2.39 1.45; O 150: -2.88 0.19 0.10; Ga 51: -2.62 0.79 1.87; O 102: 1.32 -0.77 -3.04; O 154: 2.26 2.55 -0.45; O 153: 2.21 0.71 2.54; O 95: -2.04 -2.56 1.23; Zn 69: 0.61 3.07 -1.56; Zn 64: -3.31 -1.67 -0.37; O 156: -1.80 0.49 -3.31; Ga 37: -1.17 3.62 0.79; O 119: -2.29 2.57 1.81; In 6: -0.72 -1.44 -3.63", "atoms": [{"line": "O 1s of atom 145", "is": "the most changed O within 4 Å", "neighbours_(and_how_many_O_each_metal_has)": "Ga at 1.88 Å (4 O), Ga at 2.02 Å (5 O), In at 2.15 Å (6 O), In at 2.40 Å (6 O)", "from_the_defect_Å": 2.6, "in_the_perfect_film": "Ga at 1.89 Å (5 O), Ga at 1.94 Å (5 O), In at 2.05 Å (6 O)", "moved_from_there_Å": 0.65, "initial-state_shift_in_r²SCAN_eV": 0.59, "of_which_the_change_from_the_perfect_film_eV": 0.86, "shift_with_the_hole_eV": {"r²SCAN": 0.64, "LAK": 0.66, "HSE06": 0.68}}, {"line": "Ga 2p of atom 47", "is": "the most changed metal within 4 Å", "neighbours": "O at 1.83, 1.87, 1.88 and 1.92 Å; nearest metal Ga at 2.73 Å", "from_the_defect_Å": 2.25, "in_the_perfect_film": "O at 1.86, 1.93, 1.95, 1.99 and 2.03 Å; nearest metal Ga at 2.88 Å", "moved_from_there_Å": 0.4, "initial-state_shift_in_r²SCAN_eV": 0.97, "of_which_the_change_from_the_perfect_film_eV": 0.71, "shift_with_the_hole_eV": {"r²SCAN": 0.94, "LAK": 0.96, "HSE06": 0.98}}], "other_atoms_within_4_Å": {"columns": "the atom (and its neighbours), its distance from the defect in Å, its initial-state shift in r²SCAN, and the change in that from the perfect film, in eV", "rows": ["Zn 58 (4 O) 2.01 0.63 0.48", "O 161 (InGaZn, was In2Ga) 2.13 0.17 0.80", "O 160 (InGa2, was In2Ga2) 2.23 1.00 0.74", "Ga 39 (5 O) 2.33 0.10 0.55", "Ga 40 (4 O, was 5 O) 2.50 0.66 0.43", "O 73 (Ga2Zn, was InGa2Zn) 2.69 1.00 0.39", "O 112 (Ga2Zn2) 2.73 0.71 0.30", "O 139 (InGa3) 2.83 0.41 0.38", "O 150 (GaZn3) 2.89 0.72 0.19", "Ga 51 (4 O) 3.31 -0.07 0.06", "O 102 (InGa2Zn, was InGa2) 3.40 0.05 0.21", "O 154 (InGa2Zn) 3.44 1.04 0.30", "O 153 (In3Ga) 3.44 0.71 0.27", "O 95 (In2GaZn) 3.49 0.35 0.23", "Zn 69 (4 O) 3.49 0.36 0.17", "Zn 64 (5 O) 3.73 0.11 -0.04", "O 156 (In2Zn2) 3.80 0.22 0.00", "Ga 37 (6 O) 3.88 0.18 0.11", "O 119 (InGa2) 3.89 -0.38 0.07", "In 6 (6 O) 3.97 0.44 0.19"]}, "initial-state_shifts_in_r²SCAN_of_the_cell's_98_O": {"mean_change_from_the_perfect_film_of_the_13_within_4_Å_eV": 0.36, "greatest_eV": {"here": 1.04, "at_the_same_sites_in_the_perfect_film": 0.82}, "number_over_+0.8_eV": {"here": 4, "at_the_same_sites_in_the_perfect_film": 1}}, "rough_addition_to_the_shifts_beside_the_defect_if_it_were_alone,_with_no_background_or_free_carriers,_as_a_point_charge_in_the_film's_calculated_static_permittivity_eV": 0.38, "mean_seconds_for_one_hole_on_16_vCPUs,_with_the_last_two_starting_from_r²SCAN's_orbitals": {"the start in PBEsol": 364, "r²SCAN": 878, "LAK": 1124, "HSE06": 3916}, "run_times": ["r²SCAN ground state, with core levels and field gradients, in VASP, 2 runs (170 to 171 atoms): 690 to 772 s each on 16 vCPUs (AMD EPYC).", "single points with a core hole in r²SCAN, then LAK, then HSE06, in VASP, 2 runs (170 atoms): 6,191 to 6,377 s each on 16 vCPUs (Intel Xeon).", "LAK ground state, with core levels and field gradients, in VASP (170 atoms): 856 s on 16 vCPUs (AMD EPYC).", "HSE06 ground state, with core levels and field gradients, in VASP (170 atoms): 2,867 s on 16 vCPUs (AMD EPYC)."]}